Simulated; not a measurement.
{"formula": "MgIBr", "space_group": "P2_1/m", "property": "refractive index and optical absorption", "method": {"name": "r²SCAN+rVV10 by independent particles, moved to HSE06's gap, without excitons, local fields, phonons or spin–orbit coupling", "program": "dft", "known_error": "In our tests on 54 crystals with direct gaps over 1.2 eV, it missed the refractive index measured below the gap by 3% on average, while Abbe numbers were about a quarter too high, and absorption near the edge was often only half the measured."}, "notes": ["Local fields would lower the index and the absorption most for light polarised perpendicular to its layers. In our tests on four layered semiconductors, that index less the one within the layers was 0.2 to 0.6 too high, so a large birefringence may be half the real one, and a small one many times too small or of the wrong sign. If p, d or f levels of I form a band edge, spin–orbit coupling mixes them, which can shrink the spread between polarisations.", "The onsets rest on HSE06's gap, which is too narrow in such halides, and leave out excitons, which lower a real edge and so take back part of that error. In our tests on five, that gap lay from 1.5 eV under the measured edge of absorption to 0.3 above it.", "The remaining notes are on the crystal's structure and ground state.", "The gap of a halide in r²SCAN+rVV10 is typically 25 to 35% too narrow, by our tests.", "With spin–orbit coupling a gap in r²SCAN+rVV10 is usually too narrow, so it needn't be nearer the real one than the gap without."], "caution": "Some of these results are doubtful; see the notes after them.", "structure": {"cell": {"a": 6.732, "b": 4.008, "c": 6.897, "beta": 92.33}, "sites": [["Mg", "2e", 0.0039, 0.25, 0.2409], ["I", "2e", 0.2521, 0.25, 0.5943], ["Br", "2e", 0.7817, 0.25, 0.9097]], "relaxed_in": "r²SCAN+rVV10", "starting_structure": "a calculated one from the Alexandria database"}, "values": {"refractive_index_at_long_wavelengths": 1.95, "electronic_permittivity": 3.8, "refractive_index_at_589_nm": 2.0, "refractive_index_at_589_nm_by_polarisation": {"perpendicular to the bc plane": 1.98, "along c": 2.0, "along b": 2.02}, "birefringence_at_long_wavelengths": 0.031, "birefringence_at_589_nm": 0.036, "abbe_number": 28, "onset_of_direct_absorption_at_1_per_μm_eV": 4.9, "onset_above_band_gap_eV": 0.31, "onset_of_direct_absorption_at_10_per_μm_eV": 5.64, "direct_absorption_at_589_nm_per_μm": 0, "efficiency_of_an_ideal_solar_cell_0.5_μm_thick_by_direct_absorption_percent": 0.0}, "ground_state": {"method": "r²SCAN+rVV10", "program": "dft", "energy_above_hull_meV_per_atom": 13, "magnetic_order": "none"}, "notes_on_the_results": {"notes": ["Every transition is moved up by 0.34 eV, which makes the least direct gap 4.59 eV, as in HSE06. That is also its band gap.", "The transition across r²SCAN+rVV10's least direct gap, at Γ, is allowed: its Kane energy 2|p|²/m is 2.08 eV, as a mean over polarisations.", "Direct absorption that is under 1 per μm, but can still matter in a thick piece, begins at the least direct gap of 4.59 eV.", "Some polarisation reaches 1 per μm at 4.64 eV, and at 5.16 eV all of them do, a spread of 0.53 eV. The first polarisation lies along b and the last nearly perpendicular to the ab plane, 90° apart.", "Up to 12 eV, the mean ε₂, smoothed by 0.1 eV, has a peak of 7.8 at 7.3 eV.", "Spin–orbit coupling, which is left out, narrows the least direct gap by 0.24 eV, and may move the onsets by as much.", "The remaining notes are on the crystal's structure and ground state.", "The crystal's relaxation began in space group P-1 with 6 atoms in the primitive cell, and ended within 0.03 Å of the higher symmetry of space group P2_1/m."]}, "run_times": {"this_property": ["HSE06 single point with band energies (6 atoms, 32 k-points, bands at 3 k-points): 13 s on 16 vCPUs (Intel Xeon).", "r²SCAN+rVV10 single point with independent-particle optics (6 atoms, 90 k-points, 45-point k-mesh for the optics, 67 bands, k·p interpolation between the k-points): 68 s on 4 vCPUs (Intel Xeon).", "r²SCAN+rVV10 single point with independent-particle optics (6 atoms, 90 k-points, 1 k-point for the optics, 17 empty bands): 53 s on 4 vCPUs (Intel Xeon).", "Together these used 12 vCPU-minutes."]}}